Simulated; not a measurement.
{"what": "Modifying a surface, as before an etch: added HBr, on bare Si(111), with adatoms and rest atoms (2×2)", "coverage": "3 HBr molecules in the cell, which is 2.0 per nm², or 1/4 for each (1×1) cell of the unreconstructed face", "series": "The coverage changes, through 1, 3, 6, 9 and 12 in the cell.", "method": "Plane-wave PAW DFT in our DFT code, with a smooth cutoff centred on 570 eV, a Γ-centred 3×3 mesh, a dipole correction, and Gaussian smearing of 0.02 eV, extrapolated to zero. Slabs and gases were relaxed in r²SCAN+rVV10. RPBE, rev-vdW-DF2 and HSE06 are single points on the r²SCAN+rVV10 structures and lattice, and of those only rev-vdW-DF2 has dispersion. The cell keeps the untreated lattice, so a modified layer can be strained. Energies have no zero-point, thermal or spin–orbit terms, and none is a barrier. Each slab's energy had a search for lower electronic states, spin-polarised ones included (a lighter one in HSE06). Each gas is the lowest of a few shapes, in each functional's own lowest spin, which needn't be the measured ground state.", "starting_surface": "H₁₂Si₇₅, over 153.5 Å². The slab was cut from the bulk crystal, with 3 bilayers, adatoms on T4 sites and an H-capped back. The lowest bilayer and its H are held. The (2×2) pattern is a model of the real face's larger 7×7 reconstruction.", "search": "Basin hopping with short anneals, on the learned potentials PET-MAD-XS and PET-MAD-S (1.6), which have no spin, tried 6,722 structures, with the added atoms on the surface, in its bonds and beneath it. The lowest structures at a neighbouring coverage (after a further search) and with other added elements were also tried here, first on a learned potential. The structure shown was missed by this coverage's own search, and made from the lowest with another element in the added one's place. The surface's own atoms could move, but none was added or lost. A structure didn't count if a molecule had come off (but for a hydride that hydrogen bonds hold), if two like added atoms had bonded, if one lay among the held atoms, or if it stood over 6 Å above the starting top. DFT calculated 17 of them and relaxed 7, with PET-MAD-S choosing the optimiser's steps. The lowest in this cell needn't be the real surface's form, nor one that it can reach.", "known_errors": "This kind's check against measurements passed for structures, and missed for energies and levels. In r²SCAN+rVV10, 25 bond lengths of adatoms on metals, Si and Ge were off by a mean 1.3% (0.03 Å), and the commonest site was right in all 30 layers, though for I on Ni(100) the lowest structure was a rebuilt one, and not the measured overlayer. It overbound H, O, Cl and I on metals by a mean 12% of the bond to the free atom (0.41 eV in 14 cases, against a mark of 8%), and by 28% in the four with a halogen. On those 14, rev-vdW-DF2 erred by 12% and RPBE by 5%. They take the lowest calculated coverage, which can be below the measured one. In r²SCAN+rVV10, eight changes of a work function, ionisation energy or electron affinity were off by a mean 38% (0.51 eV, against a mark of 25%), and 11 of 12 measured signs were right. The largest error was 87% (2.6 eV), for O on diamond, where the search found a rebuilt layer that the real surface needn't have. No binding energy was checked on a semiconductor. Against nine measured enthalpies of reactions among main-group gases, the bare electronic energies were off by a mean 2% (0.16 eV) in r²SCAN+rVV10, 8% in RPBE, 5% in rev-vdW-DF2 and 2% in HSE06. Against four of tungsten's fluorides, which also lack spin–orbit coupling, r²SCAN+rVV10 overbound by a mean 7% (0.9 eV). Removal energies haven't been checked against measurements, and aren't etch rates. They can jump by several eV between coverages, with how well the hole heals. Of about 1,600 whose remaining atoms another calculation also reached, a fifth were over 10% lower with the rest in its lowest known form. RPBE's removal energies can be far below the others'. In one test each on Si, TiN and HfO₂, relaxing the slabs in RPBE at its own volume raised them by 1, 5 and 19% (up to 0.65 eV), which closed under a fifth of that difference. A second search, twice as hard and from another seed, ended over 0.05 eV a cell above or below the first in 3 of 78 plain overlayers, and in 33 of 76 rebuilt layers. Those 33 differed by a median 3% of the mean reaction energy (0.04 eV), and four by over 10%. On the same structures and one k-point, VASP differed from our DFT code by a mean 0.7% in both 173 reaction energies (0.01 eV) and 100 removal energies (0.03 eV). Lower structures can still have been missed. A rebuilt layer's shift of levels depends on the structure that its search ended in, which all the methods share. In 76 such layers a second search moved it by a mean 22% (0.24 eV) in r²SCAN+rVV10, and by up to 2 eV, with a change of sign. It moved 78 plain overlayers' shifts by a mean 4%, and seven of those by 0.05 to 0.5 eV.", "lowest_structure_in_r²SCAN+rVV10": "Back bonds broken in the cell: 6. Added atoms that lie beneath a neighbour: 0. Atoms other than H, N, O, S and halogens that lie over 1.2 Å from the starting places that they best match: 2 Si (up to 3.8 Å). Still whole: 0 of the 3 HBr. New bonds among the surface's own atoms: 4 Si–Si.", "reaction_energies_eV (negative is downhill)": [{"reaction": "HBr(g) → HBr(surface, split or whole)", "mean_from_the_starting_surface": {"r²SCAN+rVV10": -2.97, "RPBE": -2.51, "rev-vdW-DF2": -2.7, "HSE06": -2.97}, "methods_on_its_sign": "they agree", "mean_from_1_to_3_in_the_cell": {"r²SCAN+rVV10": -2.88, "RPBE": -2.53, "rev-vdW-DF2": -2.64, "HSE06": -2.93}}], "taking_off_an_atom": {"about": "The energy to take one atom of the surface into the gas, alone or with ligands from within 5 Å. PET-MAD-S ranked up to 12 unlike atoms that have enough within that reach, mostly with only their own and the nearest others, and DFT relaxed what the easiest of those left behind. That had no further search, so each value is an upper bound on its reaction's energy in this cell. A lone atom was taken from a modified site. Bonds and moves are net changes, since a like atom can drop into the hole. Only these products were tried.", "from_this_surface": [{"leaves_as": "SiBr(g)", "its_unpaired_electrons_in_r²SCAN+rVV10": 1, "energy_eV": {"r²SCAN+rVV10": 4.66, "RPBE": 4.22, "rev-vdW-DF2": 4.62, "HSE06": 4.53}, "methods_on_the_sign": "they agree", "bonds_cut": {"Si–Si": 3}, "its_ligands": "It had 1 of its 1 ligand already.", "atoms_tried": 4, "largest_move_of_the_rest_Å": 0.49}], "from_the_starting_surface": [{"leaves_as": "Si(g)", "its_unpaired_electrons_in_r²SCAN+rVV10": 2, "energy_eV": {"r²SCAN+rVV10": 5.23, "RPBE": 4.85, "rev-vdW-DF2": 5.2, "HSE06": 5.11}, "methods_on_the_sign": "they agree", "bonds_cut": {"Si–Si": 4}, "atoms_tried": 5, "largest_move_of_the_rest_Å": 0.53}]}, "the_modified_layer": {"about": "All in r²SCAN+rVV10, as means over each group. For the surface's own atoms, two numbers are the values before and after the modification. Bonds are judged by distance. A back bond joins two of the starting surface's atoms, other than H and terminal groups, and counts as broken once it's 25% longer or another atom has gone into it. ICOHP (more negative for a stronger covalent bond, and not a bond energy) and the bond order ICOBI come from our DFT code's own, still provisional projection, and compare only between bonds of the same elements. Bader's charges are left out where their basins are in doubt. Löwdin's depend on the projection, and show only trends.", "added_atoms": [{"atoms": "3 Br, bonded to 1 Si", "height_over_those_Å": 2.24, "Bader_charge_e": -0.69, "Löwdin_charge_e": -0.16, "Br–Si": {"length_Å": 2.238, "ICOHP_eV": -6.28, "ICOBI": 0.89}}, {"atoms": "3 H, bonded to 1 Si", "height_over_those_Å": 1.49, "Bader_charge_e": -0.66, "Löwdin_charge_e": -0.04, "H–Si": {"length_Å": 1.495, "ICOHP_eV": -5.97, "ICOBI": 0.94}}], "lowest_and_highest_added_atom_over_the_starting_top_Å": [0.39, 2.48], "mean_distance_to_the_nearest_like_added_atom_Å": {"Br": 6.66, "H": 3.73}, "the_surface's_atoms": [{"atoms": "3 Si, bonded to 1 Br of the added atoms", "rise_Å": 0.24, "Bader_charge_e": [0.13, 0.69], "change_of_Löwdin_charge_e": 0.19, "back_bonds_an_atom": {"before": 4.0, "kept": 2.0, "broken": 2.0, "new": {"Si": 1.3}}, "kept_back_bonds": {"to": "Si", "length_Å": [2.458, 2.474], "ICOHP_eV": [-4.07, -3.95], "ICOBI": [0.785, 0.731]}}, {"atoms": "3 Si, bonded to 1 H of the added atoms", "rise_Å": -0.01, "Bader_charge_e": [0.03, 0.71], "change_of_Löwdin_charge_e": 0.17, "back_bonds_an_atom": {"before": 3.7, "kept": 3.0, "broken": 0.7}, "kept_back_bonds": {"to": "Si", "length_Å": [2.384, 2.371], "ICOHP_eV": [-5.18, -5.45], "ICOBI": [0.904, 0.935]}}], "broken_back_bonds_in_the_cell": 6}, "levels_eV": {"about": "The edges are the highest filled and lowest empty levels on the mesh, from the vacuum over the top face. The whole slab's are often states of its untreated back, so the upper half's take only levels with a third or more of their weight above about the starting slab's middle, and can jump by 1 eV or more as a level crosses that share. They are a thin slab's, which may be surface states, and aren't the bulk's ionisation energy or electron affinity.", "edges": {"r²SCAN+rVV10": {"before": {"whole_slab": [-5.07, -4.35], "upper_half": [-5.07, -4.35]}, "after": {"whole_slab": [-5.41, -4.2], "upper_half": [-5.41, -4.2]}}, "HSE06": {"before": {"whole_slab": [-5.21, -4.15], "upper_half": [-5.21, -4.15]}, "after": {"whole_slab": [-5.66, -4.05], "upper_half": [-5.66, -4.05]}}}, "rise_of_the_vacuum_level_over_the_held_atoms'_potential": {"r²SCAN+rVV10": 0.21, "RPBE": 0.25, "rev-vdW-DF2": 0.26, "HSE06": 0.31}}, "other_structures": {"others_that_r²SCAN+rVV10_relaxed_to_within_0.01_to_0.2_eV_a_cell": 0, "some_with_other_sites_or_bonds (which needn't be the next lowest)": [{"r²SCAN+rVV10_energy_above_this_one_eV_a_cell": 0.46, "added_atoms": "3 Br bonded to 1 Si; 3 H bonded to 1 Si. Broken bonds of the surface's own: 0."}, {"r²SCAN+rVV10_energy_above_this_one_eV_a_cell": 0.47, "added_atoms": "3 Br bonded to 1 Si; 3 H bonded to 1 Si. Broken bonds of the surface's own: 7. New ones: 5."}]}, "structure": {"about": "Relaxed in r²SCAN+rVV10, in Cartesian Å, and without its 60 deepest atoms.", "cell": [[13.315, 0.0, 0.0], [-6.657, 11.531, 0.0], [0.0, 0.0, 29.0]], "added": ["Br 1.09 1.92 14.21", "Br -2.20 7.71 14.21", "Br 4.45 7.67 14.21", "H 5.61 1.92 12.12", "H 8.85 0.06 12.12", "H 8.85 3.79 12.12"], "others": ["Si 1.09 1.92 11.97", "Si -2.21 7.71 11.97", "Si 4.45 7.67 11.97", "Si 5.55 1.92 10.63", "Si 8.88 0.00 10.63", "Si 8.88 3.84 10.63", "Si -4.19 7.73 10.56", "Si 2.06 3.65 10.56", "Si 5.46 9.38 10.56", "Si -1.20 6.00 10.56", "Si 2.47 7.65 10.56", "Si 2.06 0.20 10.56", "Si -0.90 1.92 10.56", "Si 5.44 5.95 10.55", "Si -1.21 9.43 10.55", "Si 1.11 5.77 9.98", "Si -5.55 9.61 9.98", "Si -2.17 3.90 9.93", "Si -2.29 11.51 9.93", "Si 7.79 5.84 9.93", "Si 1.13 9.54 9.93", "Si 4.37 3.86 9.93", "Si 4.49 11.48 9.93", "Si 7.77 1.92 9.81", "Si 1.08 1.92 9.31", "Si 4.45 7.67 9.31", "Si -2.21 7.71 9.31"]}, "run_times": ["r²SCAN+rVV10 relaxation of the starting surface in our DFT code, with other functionals' single points (87 atoms): 509 s on 16 vCPUs (AMD EPYC).", "r²SCAN+rVV10 relaxations of a gas in our DFT code, with other functionals' single points, 3 runs (1 to 2 atoms): 320 to 578 s each on 8 vCPUs (AMD EPYC).", "r²SCAN+rVV10 relaxations with the treatment undone, in our DFT code (87 atoms): 156 s on 16 vCPUs (Intel Xeon 6975P-C).", "r²SCAN+rVV10 relaxations of the surfaces that products leave behind, in our DFT code, with other functionals' single points, 2 runs (86 to 91 atoms): 1,273 to 3,059 s each on 16 vCPUs (AMD EPYC, AMD EPYC 9755).", "HSE06 single points in our DFT code, from r²SCAN+rVV10's states, 2 runs (87 to 93 atoms): 63 to 68 s each on one H100.", "basin hopping on the learned potentials PET-MAD-XS and PET-MAD-S (1.6), 3 runs (93 atoms): 862 to 1,573 s each on 16 vCPUs (AMD EPYC, Intel Xeon).", "r²SCAN+rVV10 relaxations of a coverage's candidates in our DFT code, with other functionals' single points, 2 runs (93 atoms): 893 to 2,820 s each on 16 vCPUs (AMD EPYC 9755, Intel Xeon).", "relaxations with a learned potential, and not DFT, 2 runs (93 atoms): 1 s each on one shared H100.", "a look for atoms to remove, on the learned potential PET-MAD-S (1.6): 67 s on 16 vCPUs (AMD EPYC 9755)."]}